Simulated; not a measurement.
{"formula": "Na4Ge2Se5", "space_group": "P-1", "property": "band gap", "method": {"name": "HSE06, without phonons or spin–orbit coupling, but for the values that name the coupling", "program": "dft", "known_error": "In our tests on 150 semiconductors to which it gave 1 to 4 eV, HSE06 missed the measured gap by 0.3 eV on average, and was up to about 1 eV too narrow in ionic ones."}, "notes": ["HSE06's band edges were sought on its k-mesh, at points where the ground state's bands lie at or near their edges, and where its own levels pointed to a narrower gap. So a place that symmetry doesn't fix is usually taken from those bands, and is only rough.", "Coordinates of k are in the reciprocal axes of the conventional cell."], "structure": {"cell": {"a": 7.017, "b": 8.034, "c": 10.609, "alpha": 73.48, "beta": 70.9, "gamma": 81.74}, "sites": [["Na", "1a", 0, 0, 0], ["Na", "1h", 0.5, 0.5, 0.5], ["Na", "2i", 0.0858, 0.4803, 0.3148], ["Na", "2i", 0.2045, 0.9998, 0.5923], ["Na", "2i", 0.2728, 0.493, 0.8967], ["Ge", "2i", 0.382, 0.1577, 0.1671], ["Ge", "2i", 0.4258, 0.8428, 0.2299], ["Se", "2i", 0.057, 0.245, 0.1539], ["Se", "2i", 0.1623, 0.7485, 0.43], ["Se", "2i", 0.2558, 0.2463, 0.7451], ["Se", "2i", 0.3555, 0.742, 0.0521], ["Se", "2i", 0.4609, 0.2541, 0.33]], "relaxed_in": "r²SCAN+rVV10", "starting_structure": "a calculated one from the Materials Project"}, "values": {"band_gap_eV": 2.71, "gap_type": "indirect", "valence_top_at": "zone-boundary point k = (0.5, 0.5, 0)", "conduction_bottom_at": "near k = (0, −0.41, 0.02)", "least_direct_gap_eV": 2.82, "least_direct_gap_at": "near k = (0.01, −0.37, 0.04)", "band_gap_with_spin_orbit_eV": 2.69}, "ground_state": {"method": "r²SCAN+rVV10", "program": "dft", "energy_above_hull_meV_per_atom": 0, "band_gap_eV": 2.21, "magnetic_order": "none"}, "notes_on_the_results": {"notes": ["The gap with spin–orbit coupling is HSE06's, less the 0.02 eV that the coupling takes from the gap in r²SCAN on this structure."]}, "run_times": {"this_property": ["HSE06 single point with band energies (22 atoms, 24 k-points, bands at 9 k-points): 41 s on 32 vCPUs (AMD EPYC).", "r²SCAN single point (22 atoms, 24 k-points): 23 s on 4 vCPUs (AMD EPYC).", "r²SCAN single point (22 atoms, 72 k-points): 18 s on 16 vCPUs (AMD EPYC).", "r²SCAN single point with band energies, 4 runs (22 atoms, 24 k-points): from 12 s (bands at 15 k-points) to 30 s (bands at 92 k-points) on 16 vCPUs, summing to 81 s.", "r²SCAN+SOC single point with band energies (22 atoms, 24 k-points, with a search for the band edges over many further k-points): 36 s on 16 vCPUs (AMD EPYC).", "Together these used 59 vCPU-minutes.", "Of these, the runs added for a study of the band edges with spin–orbit coupling (methods run: r²SCAN, r²SCAN+SOC) used 38 vCPU-minutes.", "A calculation may also rest on runs that weren't added for it."]}}